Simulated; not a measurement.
{"formula": "SrIr2GeAs", "space_group": "I4mm", "property": "plasma frequency and Fermi velocity", "method": {"name": "r²SCAN", "program": "The DFT code and BoltzTraP2 26.3.1", "known_error": "In our tests on 28 metals, its plasma frequencies missed the measured ones by 13% in the median and were mostly too high, most of all in the magnets Fe and FeSn, at 1.7 and 2.6 times the measured."}, "notes": ["BoltzTraP2 interpolated the bands from 187 irreducible k-points. The sums over the Fermi surface are at 300 K, without spin–orbit coupling. The plasma frequency is Drude's, unscreened. All electrons are taken to have one mean free path λ, which isn't calculated. Correlations that make electrons heavier are left out."], "structure": {"cell": {"a": 4.112, "c": 11.831}, "sites": [["Sr", "2a", 0, 0, 0], ["Ir", "4b", 0, 0.5, 0.2472], ["Ge", "2a", 0, 0, 0.3614], ["As", "2a", 0, 0, 0.6351]], "relaxed_in": "r²SCAN", "starting_structure": "a calculated one from the Open Quantum Materials Database"}, "values": {"plasma_frequency_eV": 3.57, "rms_fermi_velocity_1e5_m_per_s": 5.3, "resistivity_times_mean_free_path_1e-16_ohm_m2": 21.3, "lowest_plasma_frequency_eV": 3.37, "highest_plasma_frequency_eV": 3.66, "resistivity_times_mean_free_path_along_best_axis_1e-16_ohm_m2": 20.8, "resistivity_times_mean_free_path_along_worst_axis_1e-16_ohm_m2": 22.2}, "ground_state": {"method": "r²SCAN", "program": "dft", "energy_above_hull_meV_per_atom": 26, "magnetic_order": "none"}, "notes_on_the_results": {"notes": ["The plasma frequency is 3.66 eV in the ab plane and 3.37 along c, with a root mean square of 3.57. On their own k-mesh, these sums have 0.35 states per eV and atom at the Fermi level.", "The resistivity times λ is 20.8 × 10⁻¹⁶ Ω m² in the ab plane and 22.2 along c, with a harmonic mean of 21.3."]}, "run_times": {"this_property": ["r²SCAN single point with band energies, 3 runs (5 atoms, 512 k-points): from 18 s (bands at 87 k-points) to 57 s (bands at 320 k-points) on 4 vCPUs (AMD EPYC), summing to 1.7 min.", "BoltzTraP2, band interpolation and Boltzmann transport, 2 runs (5 atoms, 3 bands): 6 s (87 irreducible k-points) and 6 s (187 irreducible k-points) on 4 vCPUs (AMD EPYC).", "Together these used 7.5 vCPU-minutes."]}}